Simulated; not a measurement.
{"formula": "Ca3MoO6", "space_group": "C2/m", "property": "elastic stiffness", "method": {"name": "r²SCAN, from the stresses under strains of about 1% with the atoms relaxed, at 0 K", "program": "dft", "known_error": "In our tests of r²SCAN on semiconductors and insulators without moments, the bulk modulus was typically 6% from the measured one (167 crystals), and the shear modulus 4%, mostly too high (57)."}, "notes": ["The constants are the independent ones, in Voigt's notation, with x along a and y in the plane of a and b.", "The first three moduli are a polycrystal's, as Hill's means of Reuss's and Voigt's bounds, and they give the sound speeds and the Debye temperature. The hydrostatic bulk modulus is a single crystal's, in the limit of zero pressure. The minimum conductivity is Cahill's estimate of what vibrations alone would carry in the same solid fully disordered, at high temperature, and isn't the crystal's.", "An elastically stable crystal can still have unstable vibrations.", "The remaining notes are on the crystal's structure and ground state.", "The gap in r²SCAN is typically 20 to 30% too narrow, by our tests."], "caution": "The crystal's structure or ground state is in some doubt; see the notes after the results.", "values": {"bulk_modulus_GPa": 128, "shear_modulus_GPa": 54.6, "young_modulus_GPa": 143, "poisson_ratio": 0.31, "elastically_stable": true, "elastic_constants_GPa": {"C11": 232, "C12": 51.1, "C13": 89.2, "C22": 213, "C23": 106, "C33": 230, "C44": 85.5, "C55": 64.0, "C66": 20.9, "C15": -1.3, "C25": -10.9, "C35": -29.2, "C46": -2.7}, "density_g_per_cm3": 3.98, "hydrostatic_bulk_modulus_GPa": 126, "bulk_modulus_bounds_GPa": [126, 130], "shear_modulus_bounds_GPa": [46.7, 62.6], "universal_anisotropy_index": 1.7, "bulk_over_shear_modulus": 2.34, "young_moduli_along_x_y_z_GPa": [195, 163, 149], "linear_compressibilities_along_x_y_z_per_TPa": [2.88, 3.08, 1.99], "longitudinal_sound_speed_km_per_s": 7.1, "transverse_sound_speed_km_per_s": 3.7, "mean_sound_speed_km_per_s": 4.14, "debye_temperature_K": 525, "minimum_lattice_thermal_conductivity_W_per_m_K": 1.5}, "structure": {"cell": {"a": 9.689, "b": 5.7, "c": 5.658, "beta": 123.59}, "sites": [["Ca", "2a", 0, 0, 0], ["Ca", "4i", 0.2466, 0, 0.7164], ["Mo", "2d", 0, 0.5, 0.5], ["O", "4i", 0.2816, 0, 0.1576], ["O", "8j", 0.0704, 0.2651, 0.3455]], "relaxed_in": "r²SCAN", "starting_structure": "a calculated one from the Alexandria database"}, "ground_state": {"method": "r²SCAN", "program": "dft", "energy_above_hull_meV_per_atom": 44, "magnetic_order": "none"}, "notes_on_the_results": {"notes": ["The remaining notes are on the crystal's structure and ground state.", "The crystal lies 44 meV per atom above another structure of this formula, one from Alexandria in space group R-3."]}, "run_times": {"this_property": ["r²SCAN relaxation in a fixed cell for the elastic constants, 9 runs (10 atoms, 5×5×5 k-mesh): from 5 s (1 step) to 13 s (5 steps) on 16 vCPUs (AMD EPYC), summing to 81 s."]}}